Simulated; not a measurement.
{"formula": "Bi3InO6", "space_group": "R-3", "property": "refractive index and optical absorption", "method": {"name": "r²SCAN by independent particles, moved to HSE06's gap, without excitons, local fields, phonons or spin–orbit coupling", "program": "dft", "known_error": "In our tests on 54 crystals with direct gaps over 1.2 eV, it missed the refractive index measured below the gap by 3% on average, while Abbe numbers were about a quarter too high, and absorption near the edge was often only half the measured."}, "notes": ["If p, d or f levels of Bi form a band edge, spin–orbit coupling mixes them, which can shrink the spread between polarisations.", "The onsets share the error of HSE06's gap. In our tests on 56 compounds of Tl, Pb or Bi, HSE06 without spin–orbit coupling missed the measured gap by 0.5 eV on average, and was usually too wide.", "Coordinates of k are in the reciprocal axes of the conventional cell.", "The remaining notes are on the crystal's structure and ground state.", "With spin–orbit coupling a gap in r²SCAN is usually too narrow, so it needn't be nearer the real one than the gap without."], "caution": "Some of these results are doubtful; see the notes after them.", "structure": {"cell": {"a": 10.328, "c": 10.747}, "sites": [["Bi", "18f", 0.05, 0.2572, 0.2031], ["In", "3a", 0, 0, 0], ["In", "3b", 0, 0, 0.5], ["O", "18f", 0.0201, 0.1725, 0.8715], ["O", "18f", 0.0563, 0.2018, 0.3936]], "relaxed_in": "r²SCAN", "starting_structure": "a calculated one from the Alexandria database"}, "values": {"refractive_index_at_long_wavelengths": 2.28, "electronic_permittivity": 5.19, "refractive_index_at_589_nm": 2.38, "refractive_index_at_589_nm_by_polarisation": {"across c": 2.42, "along c": 2.31}, "birefringence_at_long_wavelengths": 0.072, "birefringence_at_589_nm": 0.105, "abbe_number": 15, "onset_of_direct_absorption_at_1_per_μm_eV": 3.42, "onset_above_band_gap_eV": 0.04, "onset_of_direct_absorption_at_10_per_μm_eV": 3.77, "direct_absorption_at_589_nm_per_μm": 0, "efficiency_of_an_ideal_solar_cell_0.5_μm_thick_by_direct_absorption_percent": 1.6}, "ground_state": {"method": "r²SCAN", "program": "dft", "energy_above_hull_meV_per_atom": 59, "magnetic_order": "none"}, "notes_on_the_results": {"notes": ["Every transition is moved up by 0.65 eV, which makes the least direct gap 3.42 eV, as in HSE06. The band gap in HSE06 is 3.38 eV, and without phonons nothing is absorbed between the two.", "The transition across r²SCAN's least direct gap, at a point near k = (0, 1, 0.3), is allowed: its Kane energy 2|p|²/m is 1.3 eV, as a mean over polarisations (1.9 across c and 0.00 along c). That is summed over the 2 transitions within about 0.03 eV of the lowest.", "Some polarisation reaches 1 per μm at 3.42 eV, and at 3.77 eV all of them do, a spread of 0.35 eV. By axis, it is first reached at 3.42 eV across c and 3.77 eV along c.", "Up to 10 eV, the mean ε₂, smoothed, has a peak of 7.3 at 5.7 eV.", "Spin–orbit coupling, which is left out, narrows the least direct gap by 0.29 eV, and may move the onsets by as much.", "The remaining notes are on the crystal's structure and ground state.", "Without spin–orbit coupling, a wide gap in r²SCAN of an oxide of Bi is typically within about 10% of the measured edge of absorption."]}, "run_times": {"this_property": ["HSE06 single point with band energies (20 atoms, 54 k-points, bands at 3 k-points): 92 s on 16 vCPUs (AMD EPYC).", "r²SCAN single point with independent-particle optics, 2 runs (20 atoms, 54 k-points): 13 s (1 k-point for the optics, 34 empty bands) and 5.6 min (68 empty bands) on 4 vCPUs (AMD EPYC).", "Together these used 48 vCPU-minutes."]}}